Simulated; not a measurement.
{"formula": "Ca2SiSe4", "space_group": "Pnma", "property": "point defect", "of": {"defect": "interstitial Ca"}, "method": {"name": "r²SCAN+rVV10 supercell at one k-point, searched from several starting structures in PBEsol, corrected for its size, and set against HSE06's band edges", "program": "VASP 6.6.1, with our DFT code for the band edges and the permittivity, and pydefect 0.10.1 for the correction"}, "notes": ["Charges from +2 to 0 were calculated, in a supercell of 56 atoms whose images lie 10.7 Å apart. There, at one mean-value k-point, away from Γ, VASP relaxed seven defect structures with PBEsol, and then, with r²SCAN+rVV10, the best at each charge that the defect held. A relaxation stops, often at its first step in the second functional, once it is predicted to gain under 4 meV more in the first or 8 meV in the second, and that gain is counted. One that runs out of steps may have up to 50 meV left. The size correction (after Kumagai and Oba) uses a static permittivity of 7.8 to 8.6 by axis.", "Only its likeliest places were calculated, so a lower one may have been missed. Only the nearest neighbours are listed, so longer bonds may be left out. HSE06 often makes so wide a gap too narrow, by a few tenths of an eV or, in the widest, by over 2 eV, so levels may lie further from one edge or both than is given, and one just inside the true gap may be missed. The edges' error also passes into the formation energies of charged states, and of those with a shallow or localised carrier.", "The remaining notes are on the crystal's structure and ground state.", "The gap in r²SCAN+rVV10 is typically 20 to 30% too narrow, by our tests."], "caution": "Some of these results are doubtful; see the notes after them.", "structure": {"cell": {"a": 14.038, "b": 8.527, "c": 6.521}, "sites": [["Ca", "4a", 0, 0, 0], ["Ca", "4c", 0.2275, 0.25, 0.4767], ["Si", "4c", 0.4074, 0.25, 0.9005], ["Se", "4c", 0.0586, 0.25, 0.7297], ["Se", "4c", 0.4085, 0.25, 0.2464], ["Se", "8d", 0.1702, 0.5399, 0.2606]], "relaxed_in": "r²SCAN+rVV10", "starting_structure": "a calculated one from the Materials Project"}, "values": {"host_band_gap_eV": 3.46, "stable_charges": [2, 0], "further_charges_may_be_stable": true, "transition_levels": [{"charges": "+2/0", "above_valence_band_eV": 2.45, "below_conduction_band_eV": 1.0}], "formation_energy_with_fermi_level_at_valence_band_top_eV": {"+2": -0.84, "+1": 1.68, "0": 4.06}, "formation_energy_with_fermi_level_in_mid_gap_eV": 2.61, "growth_for_these_energies": {"favours_the_defect": "most", "chemical_potentials_from_elements_at_0_K_eV": {"Ca": -3.92}, "in_equilibrium_with": ["the phases into which the crystal would decompose, in its place", "elemental Si", "solid CaSe from the Materials Project", "solid SiSe₂ (structure by analogy)"]}, "opposite_growth": {"chemical_potentials_from_elements_at_0_K_eV": {"Ca": -4.67}, "in_equilibrium_with": ["the phases into which the crystal would decompose, in its place", "elemental Se", "solid CaSe from the Materials Project"], "adds_to_formation_energy_eV": 0.76}, "capture_of_a_carrier": {"charge_before": 0, "captures": "hole", "zero_phonon_line_eV": 2.38, "relaxation_energy_eV": 0.79, "mean_phonon_energy_meV": 20, "huang_rhys_factor": 40.3, "classical_barrier_to_nonradiative_capture_eV": 0.81, "emission_peak_if_radiative_eV": 1.6, "emission_width_at_300_K_eV": 0.49}}, "ground_state": {"method": "r²SCAN+rVV10", "program": "our DFT code", "energy_above_hull_meV_per_atom": 8, "magnetic_order": "none"}, "notes_on_the_results": {"notes": ["Aligned by the mean electrostatic potential, HSE06's valence-band top lies 0.34 eV below r²SCAN+rVV10's, and its conduction-band bottom 0.28 eV above r²SCAN+rVV10's, whose gap is 2.84 eV with the supercell's settings. Unless it is said below, a deep level stays put while those edges move, so its depth changes by that edge's shift.", "The level (+2/0) takes more than one electron at once, but there the charge +1 lies 0.07 eV higher, so near that a negative U isn't shown.", "At a charge of +2, it has 6 Se at 2.83 to 3.06 Å, 1 Si at 3.03 Å and 1 Ca at 3.43 Å. At a charge of 0, it has 6 Se at 2.81 to 3.15 Å and 1 Si at 2.90 Å, and one Se atom has moved 0.7 Å away from it.", "These energies put the crystal 8 meV per atom above its competing phases of other formulas, which is within the functional's error, so it is taken as level with them, which narrows the chemical potentials' range or fixes them. From its element at 0 K, whatever else that would form, it costs 3.92 eV less.", "At a charge of 0 the defect can capture a hole from the valence-band top, which frees 2.38 eV. The atoms then move, by 10.6 amu^½ Å in mass-weighted distance, and give 0.79 eV to phonons, so the emission peaks at 1.60 eV. Of that relaxation, 0.11 eV is the correction for the cell's size, mostly for the ions' polarisation beyond it. The motion and its forces are only those within the cell. By the forces that set off that motion, the phonons' mean energy is 20 meV, and so the Huang–Rhys factor is 40. That makes the band 0.29 eV wide at half its height in the cold, and 0.49 eV at 300 K. The two states' parabolas cross 0.81 eV up, which is the classical barrier to capture without light. Any error in HSE06's gap passes into these energies. This capture is at the level (+1/0), 2.38 eV above the valence-band top and 1.07 eV below the conduction-band bottom. That isn't among the levels above, since the state at a charge of +1 misses being stable by 0.07 eV where it comes nearest. In that state, with one unpaired electron and 35% of the atoms' spin on one Si, it has 6 Se at 2.83 to 3.11 Å, 1 Si at 3.02 Å and 1 Ca at 3.43 Å. Stiff modes rule the phonons' mean energy, so the Huang–Rhys factor is a lower bound. In our tests in GaN, this method's emission peaks were 0.15 to 0.9 eV too low.", "No run was made at a negative charge, since the search stops where PBEsol shows no level of the defect's own for more electrons, so such a state isn't ruled out.", "With the Fermi level less than 0.42 eV above the valence-band top its energy is below zero, so it would form until it had pushed the Fermi level back.", "The remaining notes are on the crystal's structure and ground state.", "Learned potentials relaxed some other structures of this formula and put them higher, and DFT didn't calculate them, so one may still be lower."], "on_the_method": {"known_error": "This sort of defect wasn't checked systematically, but donors' levels deeper than 0.1 eV were 0.4 eV from measured ones on average, and anion vacancies' 0.6 eV; formation energies were 0.5 eV off for Schottky and Frenkel pairs, nearly all in halides, and a like calculation of neutral oxygen vacancies was 0.8 eV off."}}, "run_times": {"this_property": ["Our DFT code, r²SCAN single point (28 atoms, 12 k-points): 21 s on 4 vCPUs (AMD EPYC).", "Our DFT code, r²SCAN single point (28 atoms, 48 k-points): 18 s on 16 vCPUs (AMD EPYC).", "Our DFT code, r²SCAN single point with band energies, 3 runs (28 atoms, 12 k-points): from 12 s (bands at 12 k-points) to 42 s (bands at 80 k-points) on 16 vCPUs (AMD EPYC), summing to 78 s.", "Our DFT code, HSE06 single point with band energies (28 atoms, 18 k-points, bands at 3 k-points): 4.7 min on 32 vCPUs (AMD EPYC).", "Our DFT code, r²SCAN single point with band energies (28 atoms, 30 k-points, bands at 4 k-points): 15 s on 16 vCPUs (AMD EPYC).", "Our DFT code, r²SCAN DFPT Γ-point phonons, permittivity and Born charges with their ground state (28 atoms, 24 k-points, further k-points of its own for the field's response): 3.1 min on 16 vCPUs (AMD EPYC).", "pydefect, finite-size charge corrections, 9 runs: 2 to 3 s each on 4 vCPUs (AMD EPYC), summing to 26 s.", "Its runs, timed or not, include those on the perfect crystal, and any on an element, but not those behind its hull of competing phases."]}}